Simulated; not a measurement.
{"molecule": "IrClBr3", "what": "How tribromochloroiridium ionises, takes up an electron and breaks into ions, in the gas", "formula": "Br3ClIr", "about": "Each species is calculated as one molecule in vacuum, in its lowest form found. Molecules are chosen to fill series, and some have never been made.", "series": ["The ions of MClBr3, in the gas", "The ions of IrCl₄₋ₙBrₙ, in the gas", "The ions of IrClBrₙ, in the gas", "Ions by the loss of Cl from MClBr3, in the gas", "Ions by the loss of Cl from IrCl₄₋ₙBrₙ, in the gas", "Ions by the loss of Cl from IrClBrₙ, in the gas", "Ions by the loss of Br from MClBr3, in the gas", "Ions by the loss of Br from IrCl₄₋ₙBrₙ, in the gas", "Ions by the loss of Br from IrClBrₙ, in the gas"], "method": {"program": "PySCF 2.15.1, with density fitting. Our own code converges most of its orbitals, by direct minimisation, moves the atoms, and does some of its sums in a faster order.", "structures": "Relaxed in ωB97X-D3(BJ) and def2-TZVP (def2-SVP on C and H past 12 atoms), with core potentials beyond Kr, and with diffuse s and p functions for an anion. Differences of its forces gave the harmonic vibrations. Hirshfeld's charges and spins rest on spherical, spin-restricted Hartree–Fock atoms in their ground configurations, with fractional fillings.", "search": "A neutral's shapes, conformers and spins were searched with the learned potential OrbMol-v2, and then with DFT. Each ion was relaxed in its likely spins, first in def2-SVP, from the neutral's structure, from forms that the potential proposed and, with up to 8 atoms, from stretched and bent ones. It's the lowest form that any start reached, even if its bonds changed. Other isomers weren't searched for, and may lie lower.", "energies": "Differences of single points on those structures, with all electrons and scalar relativity (X2C), in x2c-TZVPPall with diffuse s, p and d functions (on H, x2c-TZVPall with a diffuse s). Each electronic state is the lowest found in ωB97X-D3(BJ), and the other methods start from it. Open shells are unrestricted, and so is a singlet where that was found to lower it. The main method is ωB97M-V, whose VV10 term is added after convergence, and B2GP-PLYP is a double hybrid. Each species has the spin that is lowest in ωB97M-V, unless all three other functionals put another lower. PBE0, and r²SCAN more so, tend to spread a hole or an extra electron too widely, which makes such ions too stable. An anion counts only if it holds its electron, in ωB97M-V and at its own structure, since the energy of one that doesn't depends on the basis.", "CCSD(T)": "On BHandHLYP's determinant of the same state, in x2c-QZVPPall with diffuse s to f functions (on H, x2c-TZVPPall with diffuse s and p). The empty orbitals are cut to the natural ones with fillings over about 10⁻⁴, and MP2 adds the rest. The valence is correlated, with the outer core of groups 1 to 12 and the filled d shell of groups 13 and 14. It isn't extrapolated to a complete basis.", "shared_terms": "Every method's value includes the same spin–orbit shift, from two-component X2C with Boettger's screening, in a split-valence basis, with 30% exact and 70% non-collinear Slater exchange, whose spin part is scaled where a transition metal's spin would otherwise change. In tests that scaling itself lowered a state by up to 0.14 eV (2% of an ionisation energy), and which states had it isn't recorded. The shift can also miss much of a degenerate level's lowering, which matters most in small radicals of heavy metals. Adiabatic values and thresholds are for 0 K, with the same unscaled zero-point energies. Vertical ones have none. An affinity is positive where the anion lies below the neutral.", "neutrals_whose_search_was_refined_in_PBE0-D3(BJ)_in_dft": ["IrBr3"]}, "checks_against_measurements": ["On 24 measured vertical ionisation energies of transition metals' compounds (d⁰ and d¹⁰ halides and oxides, metallocenes and two carbonyls), ωB97M-V is off by a mean of 0.22 eV (2.3%), which passes the limit of 5% that was set beforehand, as do its trends. It had no case like this one, so this counts as unchecked.", "On 23 measured adiabatic ionisation energies of transition metals' compounds (small oxides, carbonyls, Cp compounds and three monofluorides), ωB97M-V is off by a mean of 0.22 eV (2.9%), which passes the limit of 5% that was set beforehand, as do its trends. It had no case like this one, so this counts as unchecked.", "On 36 measured adiabatic electron affinities of transition metals' compounds (mostly oxides and carbonyls, with only two halides), ωB97M-V is off by a mean of 0.20 eV (9.8%), which passes the limit of 12% that was set beforehand, as do its trends. It had no case like this one, so this counts as unchecked.", "On 14 measured vertical detachment energies (two thirds of them of metal halides' closed-shell anions), ωB97M-V is off by a mean of 0.13 eV (2.7%), but that is too few to judge. It gave no value for 1 more. Its mean signed error is -2.0%, and its largest is 0.22 eV. Its differences between related molecules are 17% off, and 5 of the 5 that are clearly not zero have the right sign. The other methods' mean errors are PBE0-D3(BJ) 11.1% on 14, r²SCAN-D4 15.0% on 14, B2GP-PLYP-D3(BJ) 5.4% on 14, CCSD(T) 1.2% on 14.", "On 16 measured thresholds of dissociative ionisation (of halomethanes, three hydrides and three carbonyls), ωB97M-V is off by a mean of 0.25 eV (2.1%), which passes the limit of 3% that was set beforehand, as do its trends. It had no case like this one, so this counts as unchecked.", "Vertical affinities and the other thresholds have no check of their own."], "check_of_the_search": "120 of these molecules, of up to 25 atoms, were drawn at random and calculated again from other starts, with twice the search. Of 63 main-group ones, 59 kept their ionisation energies and adiabatic affinity within 0.05 eV (about 0.5% of an ionisation energy), and in 1 a value changed by over 0.2 eV or only one search found the ion. Of 57 with a transition metal, 54 kept their ionisation energies and adiabatic affinity within 0.05 eV (about 0.5% of an ionisation energy), and in none a value changed by over 0.2 eV or only one search found the ion.", "check_in_a_second_code": "Psi4 1.11 repeated ωB97M-V's single points for 56 small molecules drawn at random, from its own first guess and with no search for the electronic state. Of 99 adiabatic ionisation energies and affinities, 88 agree within 0.02 eV (about 0.2% of an ionisation energy, or 1% of an affinity), and 9 differ by over 0.1 eV. In 8 of those Psi4's total energies are the higher, as they would be if it stopped in a higher state. The median difference is 0.3 meV. ", "doubts": ["Some of these results are doubtful; see the notes after them."], "ionisation": {"vertical_ionisation_energy": {"eV": {"ωB97M-V": 9.33, "PBE0-D3(BJ)": 9.02, "r²SCAN-D4": 8.76, "B2GP-PLYP-D3(BJ)": 8.83, "CCSD(T)": 9.1}, "agreement": "They agree on its sign, and span 0.57 eV (6% of ωB97M-V's).", "of_which_eV": {"spin–orbit": -0.15}}, "adiabatic_ionisation_energy": {"eV": {"ωB97M-V": 9.02, "PBE0-D3(BJ)": 8.75, "r²SCAN-D4": 8.53, "B2GP-PLYP-D3(BJ)": 8.61, "CCSD(T)": 8.84}, "agreement": "They agree on its sign, and span 0.49 eV (5% of ωB97M-V's).", "of_which_eV": {"zero-point": 0.01, "spin–orbit": -0.02}}, "the_ion's_relaxation_from_the_neutral's_structure_in_ωB97M-V_eV": -0.45, "the_orbital_that_is_emptied_in_ωB97M-V": {"percent_on": {"Ir 5d": 45, "Br 4p": 37, "Cl 3p": 16}, "rms_radius_Å": 2.0, "note": "One of the two states is a broken-symmetry singlet, which can make this orbital too local.", "without_that_electron_it_is_a": "singlet"}}, "attachment": {"vertical_electron_affinity": {"eV": {"ωB97M-V": 3.65, "PBE0-D3(BJ)": 3.4, "r²SCAN-D4": 3.18, "B2GP-PLYP-D3(BJ)": 3.34, "CCSD(T)": 3.55}, "agreement": "They agree on its sign, and span 0.47 eV (13% of ωB97M-V's).", "of_which_eV": {"spin–orbit": -0.02}}, "adiabatic_electron_affinity": {"eV": {"ωB97M-V": 4.64, "PBE0-D3(BJ)": 4.35, "r²SCAN-D4": 4.21, "B2GP-PLYP-D3(BJ)": 4.22, "CCSD(T)": 4.51}, "agreement": "They agree on its sign, and span 0.43 eV (9% of ωB97M-V's).", "of_which_eV": {"zero-point": 0.0, "spin–orbit": 0.08}}, "anion's_vertical_detachment_energy": {"eV": {"ωB97M-V": 4.87, "PBE0-D3(BJ)": 4.42, "r²SCAN-D4": 4.12, "B2GP-PLYP-D3(BJ)": 4.44, "CCSD(T)": 4.62}, "agreement": "They agree on its sign, and span 0.75 eV (15% of ωB97M-V's).", "of_which_eV": {"spin–orbit": 0.1}}, "the_ion's_relaxation_from_the_neutral's_structure_in_ωB97M-V_eV": -0.89, "the_extra_electron's_orbital_in_the_relaxed_anion_in_ωB97M-V": {"percent_on": {"Ir 5d": 64, "Br 4p": 27, "Cl 3p": 9}, "rms_radius_Å": 1.9, "without_that_electron_it_is_a": "quartet"}}, "breaking": {"a_threshold_is": "The least energy that an electron has to bring, for two parts at rest in their lowest forms. An ion can appear later than that, since no barrier or rate of breaking is calculated, and attachment happens only at the molecule's resonances, which aren't calculated either. A negative threshold means that the step gives out energy. To break a bond into neutrals or an ion pair, an electron usually has to excite the molecule first, which can take several eV more than the energy given. Only the breaks that are listed were calculated, and another, such as one within a ligand or the loss of H2 or HX, may need less.", "breaks": [{"parts": [{"species": "IrBr3", "name": "iridium tribromide", "spins": {"IrBr3": "triplet", "IrBr3⁺": "quartet", "IrBr3⁻": "doublet"}, "in_ωB97M-V_eV": {"adiabatic ionisation energy": 9.28, "adiabatic electron affinity": 3.56}}, {"species": "Cl", "name": "chlorine atom", "spins": {"Cl": "doublet", "Cl⁺": "triplet", "Cl⁻": "singlet"}, "in_ωB97M-V_eV": {"adiabatic ionisation energy": 12.99, "adiabatic electron affinity": 3.59}}], "thresholds": [{"bond dissociation energy at 0 K": "IrClBr3 → IrBr3 + Cl", "eV": {"ωB97M-V": 2.21, "PBE0-D3(BJ)": 2.33, "r²SCAN-D4": 2.47, "B2GP-PLYP-D3(BJ)": 2.4, "CCSD(T)": 2.2}, "agreement": "They agree on its sign, and span 0.27 eV (12% of ωB97M-V's).", "of_which_eV": {"zero-point": -0.03, "spin–orbit": -0.13}}, {"dissociative ionisation": "e⁻ + IrClBr3 → IrBr3⁺ + Cl + 2 e⁻", "eV": {"ωB97M-V": 11.49, "PBE0-D3(BJ)": 11.33, "r²SCAN-D4": 11.27, "B2GP-PLYP-D3(BJ)": 11.3, "CCSD(T)": 11.34}, "agreement": "They agree on its sign, and span 0.22 eV (2% of ωB97M-V's).", "of_which_eV": {"zero-point": -0.03, "spin–orbit": -0.02}, "dissociation_energy_of_IrClBr3⁺_into_these_in_ωB97M-V_eV": 2.47}, {"dissociative ionisation": "e⁻ + IrClBr3 → IrBr3 + Cl⁺ + 2 e⁻", "eV": {"ωB97M-V": 15.2, "PBE0-D3(BJ)": 15.3, "r²SCAN-D4": 15.49, "B2GP-PLYP-D3(BJ)": 15.29, "CCSD(T)": 15.1}, "agreement": "They agree on its sign, and span 0.39 eV (3% of ωB97M-V's).", "of_which_eV": {"zero-point": -0.03, "spin–orbit": -0.11}, "dissociation_energy_of_IrClBr3⁺_into_these_in_ωB97M-V_eV": 6.18}, {"dissociative attachment": "e⁻ + IrClBr3 → IrBr3⁻ + Cl", "eV": {"ωB97M-V": -1.35, "PBE0-D3(BJ)": -0.93, "r²SCAN-D4": -0.61, "B2GP-PLYP-D3(BJ)": -0.9, "CCSD(T)": -1.24}, "agreement": "They agree on its sign, and span 0.74 eV (55% of ωB97M-V's).", "of_which_eV": {"zero-point": -0.04, "spin–orbit": -0.12}, "dissociation_energy_of_IrClBr3⁻_into_these_in_ωB97M-V_eV": 3.29}, {"dissociative attachment": "e⁻ + IrClBr3 → IrBr3 + Cl⁻", "eV": {"ωB97M-V": -1.37, "PBE0-D3(BJ)": -1.19, "r²SCAN-D4": -1.1, "B2GP-PLYP-D3(BJ)": -1.11, "CCSD(T)": -1.32}, "agreement": "They agree on its sign, and span 0.27 eV (20% of ωB97M-V's).", "of_which_eV": {"zero-point": -0.03, "spin–orbit": -0.09}, "dissociation_energy_of_IrClBr3⁻_into_these_in_ωB97M-V_eV": 3.27}, {"ion pair": "e⁻ + IrClBr3 → IrBr3⁺ + Cl⁻ + e⁻", "eV": {"ωB97M-V": 7.91, "PBE0-D3(BJ)": 7.81, "r²SCAN-D4": 7.7, "B2GP-PLYP-D3(BJ)": 7.8, "CCSD(T)": 7.82}, "agreement": "They agree on its sign, and span 0.21 eV (3% of ωB97M-V's).", "of_which_eV": {"zero-point": -0.03, "spin–orbit": 0.02}}]}, {"parts": [{"species": "IrClBr2", "name": "dibromochloroiridium", "spins": {"IrClBr2": "triplet", "IrClBr2⁺": "quartet", "IrClBr2⁻": "doublet"}, "in_ωB97M-V_eV": {"adiabatic ionisation energy": 9.43, "adiabatic electron affinity": 3.55}}, {"species": "Br", "name": "bromine atom", "spins": {"Br": "doublet", "Br⁺": "triplet", "Br⁻": "singlet"}, "in_ωB97M-V_eV": {"adiabatic ionisation energy": 11.71, "adiabatic electron affinity": 3.23}}], "thresholds": [{"bond dissociation energy at 0 K": "IrClBr3 → IrClBr2 + Br", "eV": {"ωB97M-V": 1.63, "PBE0-D3(BJ)": 1.85, "r²SCAN-D4": 2.0, "B2GP-PLYP-D3(BJ)": 1.96, "CCSD(T)": 1.72}, "agreement": "They agree on its sign, and span 0.37 eV (23% of ωB97M-V's).", "of_which_eV": {"zero-point": -0.02, "spin–orbit": -0.23}}, {"dissociative ionisation": "e⁻ + IrClBr3 → IrClBr2⁺ + Br + 2 e⁻", "eV": {"ωB97M-V": 11.05, "PBE0-D3(BJ)": 11.02, "r²SCAN-D4": 10.96, "B2GP-PLYP-D3(BJ)": 11.04, "CCSD(T)": 11.02}, "agreement": "They agree on its sign, and span 0.09 eV (1% of ωB97M-V's).", "of_which_eV": {"zero-point": -0.01, "spin–orbit": -0.12}, "dissociation_energy_of_IrClBr3⁺_into_these_in_ωB97M-V_eV": 2.03}, {"dissociative ionisation": "e⁻ + IrClBr3 → IrClBr2 + Br⁺ + 2 e⁻", "eV": {"ωB97M-V": 13.34, "PBE0-D3(BJ)": 13.6, "r²SCAN-D4": 13.81, "B2GP-PLYP-D3(BJ)": 13.63, "CCSD(T)": 13.39}, "agreement": "They agree on its sign, and span 0.47 eV (4% of ωB97M-V's).", "of_which_eV": {"zero-point": -0.02, "spin–orbit": -0.28}, "dissociation_energy_of_IrClBr3⁺_into_these_in_ωB97M-V_eV": 4.31}, {"dissociative attachment": "e⁻ + IrClBr3 → IrClBr2⁻ + Br", "eV": {"ωB97M-V": -1.93, "PBE0-D3(BJ)": -1.4, "r²SCAN-D4": -1.09, "B2GP-PLYP-D3(BJ)": -1.36, "CCSD(T)": -1.72}, "agreement": "They agree on its sign, and span 0.84 eV (44% of ωB97M-V's).", "of_which_eV": {"zero-point": -0.03, "spin–orbit": -0.23}, "dissociation_energy_of_IrClBr3⁻_into_these_in_ωB97M-V_eV": 2.71}, {"dissociative attachment": "e⁻ + IrClBr3 → IrClBr2 + Br⁻", "eV": {"ωB97M-V": -1.61, "PBE0-D3(BJ)": -1.41, "r²SCAN-D4": -1.33, "B2GP-PLYP-D3(BJ)": -1.27, "CCSD(T)": -1.54}, "agreement": "They agree on its sign, and span 0.34 eV (21% of ωB97M-V's).", "of_which_eV": {"zero-point": -0.02, "spin–orbit": -0.07}, "dissociation_energy_of_IrClBr3⁻_into_these_in_ωB97M-V_eV": 3.03}, {"ion pair": "e⁻ + IrClBr3 → IrClBr2⁺ + Br⁻ + e⁻", "eV": {"ωB97M-V": 7.82, "PBE0-D3(BJ)": 7.76, "r²SCAN-D4": 7.63, "B2GP-PLYP-D3(BJ)": 7.81, "CCSD(T)": 7.76}, "agreement": "They agree on its sign, and span 0.19 eV (2% of ωB97M-V's).", "of_which_eV": {"zero-point": -0.01, "spin–orbit": 0.03}}]}], "notes": ["In ωB97M-V the lowest dissociative ionisation here is e⁻ + IrClBr3 → IrClBr2⁺ + Br + 2 e⁻, at 11.05 eV. It's the lowest in the other methods too.", "In ωB97M-V the lowest dissociative attachment here is e⁻ + IrClBr3 → IrClBr2⁻ + Br, at -1.93 eV. Another is lower in r²SCAN-D4."]}, "structures": [{"species": "IrClBr3", "spin": "doublet", "⟨S²⟩_in_ωB97M-V": 0.76, "spins_relaxed": ["doublet", "quartet", "sextet"], "electronic_energies_of_other_low_spins_over_this_one_eV": {"quartet": {"ωB97M-V": 0.09, "PBE0-D3(BJ)": -0.05, "r²SCAN-D4": -0.16, "B2GP-PLYP-D3(BJ)": 0.1}}, "starts_relaxed": {"by the learned potential": 42, "by DFT": 17}, "in_ωB97X-D3(BJ)": {"parts": [{"part": "Ir", "count": 1, "Hirshfeld_charge_e": 0.29, "Hirshfeld_spin": 0.61}, {"part": "Cl", "count": 1, "distances_Å": {"Ir–Cl": 2.223}, "Hirshfeld_charge_e": -0.14, "Hirshfeld_spin": 0.14}, {"part": "Br", "count": 1, "distances_Å": {"Ir–Br": 2.35}, "Hirshfeld_charge_e": -0.1, "Hirshfeld_spin": 0.15}, {"part": "Br", "count": 2, "distances_Å": {"Ir–Br": 2.317}, "Hirshfeld_charge_e": -0.03, "Hirshfeld_spin": 0.05}], "angles_degrees": {"Br–Ir–Br": [100, 103], "Br–Ir–Cl": [102, 145]}, "zero_point_energy_eV": 0.098, "harmonic_wavenumbers_cm⁻¹": "40 53 64 68 91 275 294 296 399", "atoms_Å": "Ir 0.000 0.000 0.000; Cl -0.219 0.375 2.180; Br -0.940 -1.057 -1.876; Br 0.228 2.149 -0.837; Br 2.161 -0.830 -0.111"}}, {"species": "IrClBr3⁺", "spin": "singlet", "spins_relaxed": ["singlet", "triplet", "quintet"], "electronic_energies_of_other_low_spins_over_this_one_eV": {"triplet": {"ωB97M-V": 0.45, "PBE0-D3(BJ)": 0.4, "r²SCAN-D4": 0.42, "B2GP-PLYP-D3(BJ)": 0.46}}, "starts_relaxed": {"by the learned potential": 48, "by DFT": 19}, "in_ωB97X-D3(BJ)": {"parts": [{"part": "Ir", "count": 1, "Hirshfeld_charge_e": 0.39}, {"part": "Cl", "count": 1, "distances_Å": {"Ir–Cl": 2.144}, "Hirshfeld_charge_e": 0.1}, {"part": "Br", "count": 3, "distances_Å": {"Ir–Br": 2.28}, "Hirshfeld_charge_e": 0.17}], "angles_degrees": {"Br–Ir–Br": [106, 107], "Br–Ir–Cl": [112]}, "zero_point_energy_eV": 0.106, "harmonic_wavenumbers_cm⁻¹": "50 51 59 78 78 299 315 315 461", "atoms_Å": "Ir 0.000 0.000 0.000; Cl -0.754 0.009 2.007; Br -1.314 -1.212 -1.415; Br 0.133 2.099 -0.881; Br 2.092 -0.897 -0.136"}}, {"species": "IrClBr3⁻", "spin": "triplet", "⟨S²⟩_in_ωB97M-V": 2.01, "spins_relaxed": ["singlet", "triplet", "quintet"], "electronic_energies_of_other_low_spins_over_this_one_eV": {"singlet": {"ωB97M-V": 0.29, "PBE0-D3(BJ)": 0.26, "r²SCAN-D4": 0.22, "B2GP-PLYP-D3(BJ)": 0.27, "note": "This is a mixture of spins (⟨S²⟩ is 1.01 in ωB97M-V), so the pure singlet's gap may differ much. It's probably about twice as large."}}, "starts_relaxed": {"by the learned potential": 66, "by DFT": 21}, "in_ωB97X-D3(BJ)": {"parts": [{"part": "Ir", "count": 1, "Hirshfeld_charge_e": 0.14, "Hirshfeld_spin": 1.5}, {"part": "Cl", "count": 1, "distances_Å": {"Ir–Cl": 2.277}, "Hirshfeld_charge_e": -0.29, "Hirshfeld_spin": 0.12}, {"part": "Br", "count": 3, "distances_Å": {"Ir–Br": 2.402}, "Hirshfeld_charge_e": -0.28, "Hirshfeld_spin": 0.12}], "angles_degrees": {"Br–Ir–Br": [90, 178], "Br–Ir–Cl": [90, 179]}, "zero_point_energy_eV": 0.098, "harmonic_wavenumbers_cm⁻¹": "5 83 112 117 156 225 251 269 358", "atoms_Å": "Ir 0.000 0.000 0.000; Cl 0.388 0.743 2.117; Br -0.457 -0.815 -2.213; Br -1.269 1.991 -0.459; Br 1.330 -1.953 0.447"}}], "notes_on_the_results": {"doubts": ["The methods disagree on the spin of IrClBr3: the quartet is lower in PBE0-D3(BJ) and r²SCAN-D4, by up to 0.16 eV. The relaxed IrClBr3 is taken as the doublet in every method.", "The methods disagree on the spin of IrBr3⁺: the doublet is lower in B2GP-PLYP-D3(BJ), by up to 0.03 eV. The relaxed IrBr3⁺ is taken as the quartet in every method.", "The quartet of IrBr3⁻ lies too close to its doublet to be sure of its spin.", "The methods disagree on the spin of IrClBr2⁺: the doublet is lower in B2GP-PLYP-D3(BJ), by up to 0.04 eV. The relaxed IrClBr2⁺ is taken as the quartet in every method.", "The quartet of IrClBr2⁻ lies too close to its doublet to be sure of its spin.", "In ωB97M-V, IrClBr3⁺ at the neutral's structure is a mixture of spins (⟨S²⟩ is 0.53, against 0.00 for a pure singlet), and no energy is corrected for that.", "In ωB97M-V, IrClBr3⁻ at the neutral's structure is a mixture of spins (⟨S²⟩ is 0.21, against 0.00 for a pure singlet), and no energy is corrected for that.", "In r²SCAN-D4 the adiabatic affinity is above the vertical detachment energy, by up to 0.12 eV in electronic energy, which a method's own lowest structures and states couldn't give. These are single points on ωB97X-D3(BJ)'s, so at least one of the two values is poor there."]}, "run_times": ["search over shapes, conformers and spins, with the learned potential OrbMol-v2, 2 runs (4 to 5 atoms): 17 to 33 s each on 4 vCPUs (AMD EPYC, Intel Xeon).", "ωB97X-D3(BJ) relaxations of a neutral species, with its vibrations, and its single points in four functionals and with spin–orbit coupling, and its ions at that structure, its Hartree–Fock orbitals and its dipole in small fields, in PySCF, 3 runs (4 to 5 atoms): 1,921 to 3,472 s each on 8 vCPUs (AMD EPYC).", "CCSD(T) in a quadruple-zeta basis, in PySCF, 18 runs (4 to 5 atoms): 400 to 5,850 s each on 16 vCPUs (AMD EPYC, Intel Xeon).", "search over the ions' shapes, conformers and spins, with the learned potential OrbMol-v2, 3 runs (4 to 5 atoms): 29 to 49 s each on 4 vCPUs (AMD EPYC).", "ωB97X-D3(BJ) relaxations of a cation, with its vibrations, and its single points in four functionals and with spin–orbit coupling, in PySCF, 3 runs (4 to 5 atoms): 1,687 to 3,810 s each on 8 vCPUs (AMD EPYC).", "ωB97X-D3(BJ) relaxations of an anion, with its vibrations, and its single points in four functionals and with spin–orbit coupling, in PySCF, 3 runs (4 to 5 atoms): 2,044 to 3,155 s each on 8 vCPUs (AMD EPYC).", "ωB97X-D3(BJ) relaxations of a neutral species, with its vibrations, and its single points in four functionals and with spin–orbit coupling, and its ions at that structure, its Hartree–Fock orbitals and its dipole in small fields, in PySCF, 2 runs (1 atoms): 18 to 20 s each on 4 vCPUs (AMD EPYC).", "CCSD(T) in a quadruple-zeta basis, in PySCF, 6 runs (1 atoms): 6 to 16 s each on 4 vCPUs (AMD EPYC).", "ωB97X-D3(BJ) relaxations of a cation, with its vibrations, and its single points in four functionals and with spin–orbit coupling, in PySCF, 2 runs (1 atoms): 14 to 17 s each on 4 vCPUs (AMD EPYC).", "ωB97X-D3(BJ) relaxations of an anion, with its vibrations, and its single points in four functionals and with spin–orbit coupling, in PySCF, 2 runs (1 atoms): 13 to 22 s each on 4 vCPUs (AMD EPYC).", "a repeat of two charges' ωB97M-V single points, for the orbital between them, in PySCF, 2 runs (5 atoms): 124 to 174 s each on 8 vCPUs (AMD EPYC, Intel Xeon)."]}